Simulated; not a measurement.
{"formula": "Ga2HfF6", "space_group": "P-3m1", "property": "band gap", "method": {"name": "HSE06, without phonons or spin–orbit coupling, but for the values that name the coupling", "program": "dft", "known_error": "In our tests on 31 oxides and halides of Zn, Cd, Ga, In, Ge, Sn or Sb, HSE06's gap was nearly always narrower than the measured one, by 0.55 eV on average."}, "notes": ["The change that spin–orbit coupling makes to the gap is from HSE06 made self-consistent with it."], "values": {"band_gap_eV": 2.55, "gap_type": "indirect", "valence_top_at": "Γ", "conduction_bottom_at": "K", "least_direct_gap_eV": 3.61, "least_direct_gap_at": "Γ", "band_gap_with_spin_orbit_eV": 2.55, "least_direct_gap_with_spin_orbit_eV": 3.56}, "structure": {"cell": {"a": 5.555, "c": 6.119}, "sites": [["Ga", "2d", "1/3", "2/3", 0.4191], ["Hf", "1a", 0, 0, 0], ["F", "6i", 0.1687, 0.8313, 0.1905]], "relaxed_in": "r²SCAN+rVV10", "starting_structure": "a calculated one from the Alexandria database"}, "ground_state": {"method": "r²SCAN+rVV10", "program": "dft", "energy_above_hull_meV_per_atom": 177, "band_gap_eV": 2.09, "band_gap_with_spin_orbit_eV": 2.09, "magnetic_order": "none"}, "run_times": {"this_property": ["HSE06 single point with band energies (9 atoms, 4×4×4 k-mesh, bands at 2 k-points): 16 s on 16 vCPUs (AMD EPYC).", "HSE06 single point (9 atoms, 3×3×3 k-mesh): 10 s on 16 vCPUs (AMD EPYC).", "HSE06+SOC single point (9 atoms, 3×3×3 k-mesh): 30 s on 16 vCPUs (AMD EPYC).", "Together these used 15 vCPU-minutes."]}}